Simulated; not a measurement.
{"guest": "Rh", "face": "Ni(100)", "about": "Rh in place of Ni, from the face inwards. That bears on whether it gathers at the face of a growing film of Ni, or is buried in it.", "method": "Plane-wave PAW DFT in VASP 6.6.1, with its usual datasets at 450 eV. rev-vdW-DF2 made the structures, from the proposals of the learned potential PET-MAD. RPBE, BEEF-vdW and r²SCAN+rVV10 are single points on those, with all lengths scaled to each one's own lattice. The face is an ideal one, in a small cell with no other defect, and energies are electronic unless they say otherwise. The slab is Ni63, 10.4 Å thick with its lowest 18 atoms held, in a cell of 0.55 nm² by 24 Å. Its k-mesh is 3×3 for structures and 5×5 for energies, which are extrapolated from a Gaussian smearing of 0.2 eV, and have a dipole correction. The slab is a ferromagnet in every run, and rev-vdW-DF2's nonlocal term has its form for spin. Against rev-vdW-DF2's, lengths are +1.8% in RPBE, +1.2% in BEEF-vdW, -0.6% in r²SCAN+rVV10. The guest is counted from solid Rh, and the atom that it replaces from ferromagnetic solid Ni.", "search": "One Ni atom was replaced in each of 4 of its planes. At each site, PET-MAD relaxed 32 starts up to 1.5 Å off the site, and DFT the lowest one or two that stayed within 2.4 Å of it and left the other atoms on theirs. Any structure in which whole planes of the film had slid was set aside, even if lower, since these values are for the unfaulted film. The guest may be lower between the atoms, on top of the face, or where a neighbour has filled the site, none of which is sought here, and nor is any barrier.", "known_errors": ["Our check against measurements, mostly quoted ones, had only lone atoms in pure metals, with no halogen and only two on a lattice site. It added the interstitials' zero-point energies. For the deepest H's energy against the enthalpy of solution in the bulk, in 14 cases (H), rev-vdW-DF2 was off by a mean 0.11 eV (24% of their mean size), and by 21% in the changes between them, which met our mark. The first figure is 42% in RPBE, 52% in BEEF-vdW and 23% in r²SCAN+rVV10. For the face's state against the deepest, beside the enthalpy of segregation, in 15 cases (C, S, Si and H), rev-vdW-DF2 was off by a mean 0.29 eV (23% of their mean size), and by 56% in the changes between them, which missed our mark. The first figure is 25% in RPBE, 25% in BEEF-vdW and 30% in r²SCAN+rVV10. Those on a lattice site were off by 0.70 eV (50%) and 0.75 eV (79%), against measurements that we had marked beforehand as weak.", "In random samples, the differences between a case's states and tops moved by a mean 0.01 eV (1% of their mean size) and at most 0.10 eV, in 174 cases, with two more k-points each way in rev-vdW-DF2. Lone atoms' formation energies then moved by a mean 0.01 eV (1% of their mean size) and at most 0.14 eV, in 171 cases. The Bader charges' grid wasn't tested.", "Our DFT code, a second code with its own datasets, differed on the energies between states and tops by a mean 0.02 eV (1% of their mean size) and at most 0.14 eV, in 122 cases, and in r²SCAN+rVV10 by a mean 0.02 eV (1% of their mean size) and at most 0.15 eV, in 122 cases. It didn't repeat the formation energies.", "On lattice sites, a larger slab moved those differences in rev-vdW-DF2 by a mean 0.11 eV (13% of their mean size) and at most 0.53 eV, in 18 cases, and the formation energies by a mean 0.09 eV (5% of their mean size) and at most 0.59 eV, in 20 cases.", "Between the atoms, a larger slab moved those differences in rev-vdW-DF2 by a mean 0.08 eV (4% of their mean size) and at most 0.37 eV, in 9 cases, and the formation energies by a mean 0.05 eV (4% of their mean size) and at most 0.20 eV, in 9 cases.", "With three times the starts, on the same potential, 1 of 119 states and 1 of 15 tops were new or over 0.05 eV lower."], "sites": [{"site_under_the_outermost_atoms_Å": 0.0, "the_guest_lies": "in the site", "formation_energy_eV": {"rev-vdW-DF2": 0.11, "RPBE": 0.03, "BEEF-vdW": 0.03, "r²SCAN+rVV10": -0.07, "range": "0.18 eV, of values near zero", "signs": "differ"}, "energy_over_that_at_5.2_Å_eV": {"rev-vdW-DF2": -0.04, "RPBE": -0.05, "BEEF-vdW": -0.08, "r²SCAN+rVV10": -0.14, "range": "0.10 eV, of values near zero", "signs": "agree"}, "in_rev-vdW-DF2": {"move_off_the_site_Å": 0.14, "height_over_the_clean_face's_outermost_atoms_Å": 0.14, "nearest_neighbours_Å": {"Ni": [2.5, 2.5, 2.5, 2.5, 2.53, 2.53, 2.53, 2.53]}, "bader_charge_e": -0.22, "largest_move_of_a_film_atom_Å": 0.03, "change_of_the_cell's_moment_μB": 0.4, "it_and_its_neighbours_Å": "Rh 0.00 0.00 0.14; Ni -2.50 0.00 0.02; Ni 0.00 -2.50 0.02; Ni 2.50 0.00 0.01; Ni 0.00 2.50 0.02; Ni 1.24 -1.24 -1.68; Ni 1.24 1.24 -1.68; Ni -1.24 -1.24 -1.68; Ni -1.24 1.24 -1.68"}}, {"site_under_the_outermost_atoms_Å": 1.7, "the_guest_lies": "in the site", "formation_energy_eV": {"rev-vdW-DF2": 0.14, "RPBE": 0.07, "BEEF-vdW": 0.1, "r²SCAN+rVV10": 0.09, "range": "0.07 eV, of values near zero", "signs": "agree"}, "energy_over_that_at_5.2_Å_eV": {"rev-vdW-DF2": -0.01, "RPBE": -0.01, "BEEF-vdW": -0.01, "r²SCAN+rVV10": 0.01, "range": "0.02 eV, of values near zero", "signs": "too near zero to tell"}, "in_rev-vdW-DF2": {"move_off_the_site_Å": 0.06, "height_over_the_clean_face's_outermost_atoms_Å": -1.63, "nearest_neighbours_Å": {"Ni": [2.47, 2.47, 2.47, 2.47, 2.49, 2.49, 2.49, 2.49, 2.54, 2.54, 2.54, 2.54]}, "bader_charge_e": -0.23, "largest_move_of_a_film_atom_Å": 0.09, "change_of_the_cell's_moment_μB": 0.2, "it_and_its_neighbours_Å": "Rh 0.00 0.00 -1.63; Ni 1.27 1.27 0.07; Ni -1.27 1.27 0.07; Ni 1.27 -1.27 0.07; Ni -1.27 -1.27 0.07; Ni 0.00 -2.49 -1.67; Ni -2.49 0.00 -1.67; Ni 0.00 2.49 -1.67; Ni 2.49 0.00 -1.67; Ni -1.24 -1.24 -3.45; Ni 1.25 -1.24 -3.45; Ni -1.24 1.25 -3.45; Ni 1.25 1.25 -3.45"}}, {"site_under_the_outermost_atoms_Å": 3.4, "the_guest_lies": "in the site", "formation_energy_eV": {"rev-vdW-DF2": 0.15, "RPBE": 0.09, "BEEF-vdW": 0.11, "r²SCAN+rVV10": 0.1, "range": "0.06 eV, 53% of their mean size", "signs": "agree"}, "energy_over_that_at_5.2_Å_eV": {"rev-vdW-DF2": 0.0, "RPBE": 0.0, "BEEF-vdW": 0.0, "r²SCAN+rVV10": 0.03, "range": "0.03 eV, of values near zero", "signs": "too near zero to tell"}, "in_rev-vdW-DF2": {"move_off_the_site_Å": 0.02, "height_over_the_clean_face's_outermost_atoms_Å": -3.43, "nearest_neighbours_Å": {"Ni": [2.49, 2.49, 2.49, 2.49, 2.51, 2.51, 2.51, 2.51, 2.52, 2.52, 2.52, 2.52]}, "bader_charge_e": -0.24, "largest_move_of_a_film_atom_Å": 0.06, "change_of_the_cell's_moment_μB": 0.3, "it_and_its_neighbours_Å": "Rh 0.00 0.00 -3.43; Ni 0.00 2.49 -3.42; Ni 2.49 0.00 -3.42; Ni -2.49 0.00 -3.42; Ni 0.00 -2.49 -3.42; Ni -1.25 -1.25 -5.20; Ni 1.25 -1.25 -5.20; Ni -1.25 1.25 -5.20; Ni 1.25 1.25 -5.20; Ni -1.25 -1.25 -1.63; Ni 1.25 1.25 -1.63; Ni -1.25 1.25 -1.63; Ni 1.25 -1.25 -1.63"}}, {"site_under_the_outermost_atoms_Å": 5.2, "the_guest_lies": "in the site", "formation_energy_eV": {"rev-vdW-DF2": 0.15, "RPBE": 0.08, "BEEF-vdW": 0.11, "r²SCAN+rVV10": 0.08, "range": "0.07 eV, 67% of their mean size", "signs": "agree"}, "in_rev-vdW-DF2": {"move_off_the_site_Å": 0.03, "height_over_the_clean_face's_outermost_atoms_Å": -5.17, "nearest_neighbours_Å": {"Ni": [2.49, 2.49, 2.49, 2.49, 2.51, 2.51, 2.51, 2.51, 2.51, 2.51, 2.51, 2.51]}, "bader_charge_e": -0.24, "largest_move_of_a_film_atom_Å": 0.07, "change_of_the_cell's_moment_μB": 0.3, "it_and_its_neighbours_Å": "Rh 0.00 0.00 -5.17; Ni 2.49 0.00 -5.17; Ni 0.00 -2.49 -5.17; Ni 0.00 2.49 -5.17; Ni -2.49 0.00 -5.17; Ni 1.25 -1.25 -3.39; Ni -1.25 -1.25 -3.39; Ni 1.25 1.25 -3.39; Ni -1.25 1.25 -3.39; Ni 1.25 -1.25 -6.95; Ni 1.25 1.25 -6.95; Ni -1.25 -1.25 -6.95; Ni -1.25 1.25 -6.95"}}], "run_times": ["rev-vdW-DF2 single points on a crystal at several volumes in VASP, 2 runs (1 atoms): 356 to 361 s each on 16 vCPUs (AMD EPYC).", "RPBE single points on a crystal at several volumes in VASP, 2 runs (1 atoms): 28 to 41 s each on 16 vCPUs (AMD EPYC, Intel Xeon).", "BEEF-vdW single points on a crystal at several volumes in VASP, 2 runs (1 atoms): 242 to 380 s each on 16 vCPUs (AMD EPYC, Intel Xeon).", "r²SCAN+rVV10 single points on a crystal at several volumes in VASP, 2 runs (1 atoms): 82 to 106 s each on 16 vCPUs (AMD EPYC).", "a search with the learned potential PET-MAD, 5 runs (63 atoms): 56 to 71 s each on 16 vCPUs (AMD EPYC, Intel Xeon).", "rev-vdW-DF2 relaxation of a slab in VASP, with the learned potential PET-MAD choosing the steps, 6 runs (63 atoms): 2,214 to 4,879 s each on 16 vCPUs (AMD EPYC).", "rev-vdW-DF2 single point on a slab in VASP, with Bader's charges by critic2, 5 runs (63 atoms): 2,422 to 5,941 s each on 16 vCPUs (AMD EPYC, Intel Xeon).", "RPBE, BEEF-vdW and r²SCAN+rVV10 single points on a slab in VASP, 5 runs (63 atoms): 14,072 to 17,331 s each on 16 vCPUs (AMD EPYC, Intel Xeon)."]}